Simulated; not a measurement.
{"formula": "CaHf2P3", "space_group": "P-3m1", "property": "orbital make-up of the electronic states", "method": {"name": "r²SCAN, with Löwdin's projections of the states", "program": "our DFT code", "known_error": "In our tests on 61 crystals, our DFT code and VASP agreed within 0.05 eV on a centre and 1 point on a share nine times in ten, but another choice of orbitals often changes a share by 10 to 60% of itself, and typically moves a centre by 0.1 eV, or by 0.3 for an early metal's d and 0.7 for a metal's p."}, "notes": ["Our DFT code projects the states on free atoms' orbitals, made orthogonal by Löwdin's method, and our own script averages over energy, so counts and shares are approximate.", "A shell's centre is the mean energy of the middle 80% of its filled states, over all its element's atoms, and its marks are the means around their 10% and 90% points. Its count includes its share of the bonds, so a formally empty shell has one too.", "Energies are from the Fermi level, and states are counted down to −17 eV. A shell may have gaps between its marks, so its centre is a mean and needn't be a level. Weight in a distant band can pull a mark far out, and the centre too.", "Densities of states are of both spins, and are converged to about 5%, except beside narrow peaks and in dips. Those at the Fermi level are averaged over about 0.1 eV, so beside a steep edge they take in its tail.", "The rest of the states lies in shells that aren't named, such as most elements' outer s, or in no orbital, as between the atoms. Most metals' empty p shells aren't projected on, so their neighbours' counts and shares take in part of that weight.", "The empty d shell of Ca is projected on for the shares, and not for the counts.", "The d shell of Ca is wide enough to take in part of the neighbours' states, so its weight at the Fermi level can be too high.", "These states are calculated without spin–orbit coupling, which would split Hf 5d."], "values": {"filled_shells": {"Hf 5d": {"electrons_per_atom": 3.0, "centre_eV": null, "lower_mark_eV": null, "upper_mark_eV": -1.1}, "P 3p": {"electrons_per_atom": 4.1, "centre_eV": -3.39, "lower_mark_eV": -5.4, "upper_mark_eV": -1.8}}, "states_at_the_fermi_level_per_eV_per_atom": 0.23, "mean_states_per_eV_per_atom_in_ranges_from_the_fermi_level": {"−1.5 to 0 eV": 0.18, "−0.3 to 0 eV": 0.21, "0 to 0.3 eV": 0.31, "0 to 1.5 eV": 0.36}, "shares_at_the_fermi_level_percent": {"Hf 5d": 65, "P 3p": 22, "Ca 3d": 6, "the rest": 8}, "states_at_the_fermi_level_per_eV_per_atom_of_its_element": {"Ca 3d": 0.085, "Hf 5d": 0.45, "P 3p": 0.1}}, "structure": {"cell": {"a": 3.773, "c": 9.616}, "sites": [["Ca", "1a", 0, 0, 0], ["Hf", "2d", "1/3", "2/3", 0.344], ["P", "1b", 0, 0, 0.5], ["P", "2d", "1/3", "2/3", 0.8085]], "relaxed_in": "r²SCAN", "starting_structure": "a calculated one from the Open Quantum Materials Database"}, "ground_state": {"method": "r²SCAN", "program": "our DFT code", "energy_above_hull_meV_per_atom": 0, "magnetic_order": "none"}, "notes_on_the_results": {"notes": ["Part of Hf 5d lies far down, among the s bands, which pull its lower mark down to −9.5 eV, and can pull its centre too, which comes out at −3.89 eV, so neither is given as a value.", "Within 1.5 eV of the Fermi level the density of states, per eV and atom and averaged over about 0.1 eV, is highest (0.62) at the upper end of that range. Within 1.5 eV of the Fermi level it is lowest (0.15) at −1.05 eV."]}, "run_times": {"this_property": ["Our DFT code, r²SCAN single point with density of states, 2 runs (6 atoms, 484 k-points, 2,800-point k-mesh for the density of states): 12 s each on 16 vCPUs (AMD EPYC).", "Of these, the runs added for the analysis of the shells (methods run: r²SCAN) used 3.2 vCPU-minutes.", "Of these, the runs added for the analysis of the Fermi level (methods run: r²SCAN) used 3.2 vCPU-minutes.", "A calculation may also rest on runs that weren't added for it."]}}